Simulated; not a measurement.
{"formula": "Ag3AsSe4", "space_group": "Pmn2_1", "property": "electronic permittivity and Born charges", "method": {"name": "HSE06 perturbation theory, with the ions held, on the structure from r²SCAN+rVV10", "program": "dft", "known_error": "In our tests of HSE06 on 19 crystals without moments, the electronic permittivity was typically 2% from the measured one, and at worst 35% too low."}, "notes": ["The structure's stability wasn't tested in HSE06.", "The remaining notes are on the crystal's structure and ground state.", "r²SCAN+rVV10 puts Cu's and Ag's filled d levels too high, so such a compound's gap is typically 0.6 to 1.1 eV too narrow, and can close."], "caution": "Some of these results are doubtful; see the notes after them.", "structure": {"cell": {"a": 7.97, "b": 7.409, "c": 6.664}, "sites": [["Ag", "2a", 0, 0.1627, 0], ["Ag", "4b", 0.2001, 0.2792, 0.3701], ["As", "2a", 0, 0.7996, 0.3993], ["Se", "2a", 0, 0.0755, 0.5756], ["Se", "2a", 0, 0.8132, 0.0466], ["Se", "4b", 0.2354, 0.6292, 0.4978]], "relaxed_in": "r²SCAN+rVV10", "starting_structure": "a guess, made by putting other elements into another crystal's structure, and relaxing or resizing it with learned potentials"}, "values": {"electronic_permittivity": null, "refractive_index": null, "principal_refractive_indices": null, "birefringence": null, "reflectance_below_the_gap": null, "electronic_polarisability_Å3_per_formula_unit": null, "electronic_permittivity_tensor": null, "born_charges_e": null}, "ground_state": {"method": "r²SCAN+rVV10", "program": "dft", "energy_above_hull_meV_per_atom": 39, "magnetic_order": "none"}, "notes_on_the_results": {"notes": ["The numbers that follow are only as calculated, and are too unsure to count as results. The response to a field didn't converge with the k-points of our usual mesh, and no finer one was run.", "Electronic permittivity ε∞, with the ions held: 7.88 along a, 7.82 along b and 8.25 along c, with a mean of 7.98. Well below the gap and above the vibrations, the mean gives a refractive index of 2.826, and the birefringence is 0.077.", "Born charges in e, as means over directions: Ag1 +1.10 (principal values +0.84, +1.11 and +1.35), Ag2 +1.13 (principal values +0.98, +1.12 and +1.29), As +2.21 (principal values +1.83, +2.28 and +2.50), Se1 −1.05 (principal values −1.69, −0.75 and −0.70), Se2 −1.55 (principal values −2.14, −1.37 and −1.13), Se3 −1.49 (principal values −2.20, −1.29 and −0.97).", "Where the gap without exact exchange is narrow or closed, as it is here, HSE06's electronic permittivity can be far off.", "The remaining notes are on the crystal's structure and ground state.", "An estimate puts this formula's other structure higher. It rests on a stored DFT result in the DFT code's r²SCAN, shifted by a fit to the scale of the DFT code's r²SCAN+rVV10. Only the shift depends on a structure that a learned potential relaxed."]}, "run_times": {"this_property": ["HSE06 single point (16 atoms, 24 k-points): 69 s on 16 vCPUs (Intel Xeon).", "HSE06 DFPT permittivity and Born charges with their ground state (16 atoms, 24 k-points): 26 min on 32 vCPUs (Intel Xeon).", "Together these used 14 vCPU-hours."]}}